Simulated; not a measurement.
{"formula": "Pb2ZrTiO6", "space_group": "R3m", "property": "point defect", "of": {"defect": "Cr on Ti's site"}, "method": {"name": "r²SCAN supercell at one k-point, searched from several starting structures in PBEsol, corrected for its size, and set against HSE06's band edges", "program": "VASP 6.6.1, with our DFT code for the band edges and the permittivity, and pydefect 0.10.1 for the correction", "known_error": "Twenty-nine levels of Ti to Cu, nearly all in tetrahedral semiconductors, were 0.2 eV from measured ones on average, but both in gaps of over 3.5 eV were 0.8 too high; formation energies were 0.5 eV off for Schottky and Frenkel pairs, nearly all in halides, and a like calculation of neutral oxygen vacancies was 0.8 eV off. This method failed a later check on 3d metals on a host atom's site, though it would have passed without the cases in Ge. It missed 8 of 35 measured levels, and we allowed at most a fifth. With each missed one put at a band edge, it was off by 19% of the gap on average, and a guess of mid-gap by 23%. That leaves out 10 more, which it hadn't been run for. Of the 19 in hosts other than Ge it missed 1, and was off by 10%, against that guess's 24%."}, "notes": ["Charges from +2 to −2 were calculated, in a supercell of 60 atoms whose images lie 10.0 Å apart. There, at one mean-value k-point, away from Γ, VASP relaxed 31 defect structures with PBEsol, and then, with r²SCAN, the best at each charge that the defect held. A relaxation stops, often at its first step in the second functional, once it is predicted to gain under 4 meV more in the first or 8 meV in the second, and that gain is counted. One that runs out of steps may have up to 50 meV left. The size correction (after Kumagai and Oba) uses a static permittivity of 30 to 171 by axis.", "The band edges are HSE06's, by our DFT code, 3.9 eV apart. Aligned by the mean electrostatic potential, HSE06's valence-band top lies 0.43 eV below r²SCAN's, and its conduction-band bottom 0.46 eV above r²SCAN's, whose gap is 2.99 eV with the supercell's settings. These values leave out spin–orbit coupling, which narrows the ground state's gap by 0.04 eV. Unless it is said below, a deep level stays put while those edges move, so its depth changes by that edge's shift.", "Where Cr has a partly filled d or f shell, its levels are less sure, since r²SCAN misplaces such a shell.", "Only the nearest neighbours are listed, so longer bonds may be left out.", "The remaining notes are on the crystal's structure and ground state.", "In a wide-gap oxide of Ti, V, Nb, Ta, Mo or W, the gap in r²SCAN is typically 0 to 15% below the measured edge of absorption, by our tests."], "caution": "Some of these results are doubtful; see the notes after them.", "structure": {"cell": {"a": 5.735, "c": 14.245}, "sites": [["Pb", "3a", 0, 0, 0], ["Pb", "3a", 0, 0, 0.4975], ["Zr", "3a", 0, 0, 0.7296], ["Ti", "3a", 0, 0, 0.2297], ["O", "9b", 0.1667, 0.8333, 0.2936], ["O", "9b", 0.1768, 0.8232, 0.7987]], "relaxed_in": "r²SCAN", "starting_structure": "a calculated one from the Materials Project"}, "values": {"stable_charges": null, "transition_levels": null, "formation_energy_with_fermi_level_at_valence_band_top_eV": null, "formation_energy_with_fermi_level_in_mid_gap_eV": null}, "ground_state": {"method": "r²SCAN", "program": "our DFT code", "energy_above_hull_meV_per_atom": 31, "magnetic_order": "none"}, "notes_on_the_results": {"notes": ["The defect's levels aren't settled, since at a charge of −2 a run didn't finish or didn't settle.", "The study goes on without counting those runs of the defect, so none of the numbers below is settled. That leaves no calculated state at a charge of −2, though one there may be stable. It may lie far lower, so any formation energy below may be far too high, and any charge beyond those that were calculated is a guess. As the Fermi level rises through the gap, the defect's charge goes from +2 to +1, then 0, then −1. (+2/+1) lies 0.85 eV above the valence-band top and 3.04 eV below the conduction-band bottom. (+1/0) lies 1.11 eV above the valence-band top and 2.78 eV below the conduction-band bottom. (0/−1) lies 1.31 eV above the valence-band top and 2.57 eV below the conduction-band bottom.", "At a charge of +2, it has 6 O at 1.70 to 2.03 Å, where Ti had 6 O at 1.89 to 2.09 Å. At a charge of +1, with one unpaired electron and 83% of the atoms' spin on one Cr, it has 6 O at 1.66 to 2.07 Å, where Ti had 6 O at 1.89 to 2.09 Å. At a charge of 0, with two unpaired electrons and 91% of the atoms' spin on one Cr, it has 6 O at 1.84 to 2.00 Å, where Ti had 6 O at 1.89 to 2.09 Å. At a charge of −1, with three unpaired electrons and 96% of the atoms' spin on one Cr, it has 6 O at 2.00 Å, where Ti had 6 O at 1.89 to 2.09 Å.", "Formation energy, not settled: −0.09 eV with the Fermi level in mid-gap (−1.41 eV at the valence-band top and −2.03 eV at the conduction-band bottom), under the conditions of growth that favour the defect most, with chemical potentials, counted from the elements at 0 K, of −3.80 eV for Cr and −7.18 eV for Ti, in equilibrium with solid PbO from the Materials Project, solid PbTiO₃ from the Materials Project, solid Cr₂O₃ from the Materials Project and solid Pb₂CrO₅ from the Materials Project. Where the energy is below zero, the defect would form until it had moved the Fermi level. These energies put the crystal 31 meV per atom above its competing phases of other formulas, so it is taken as level with them, which narrows the chemical potentials' range or fixes them.", "At a charge of 0 the defect can capture an electron from the conduction-band bottom, which frees 2.57 eV. Its luminescence isn't settled, since its levels aren't, so these numbers are only for information. The atoms then move, by 2.8 amu^½ Å in mass-weighted distance, and give 0.85 eV to phonons, so the emission peaks at 1.72 eV. Of that relaxation, 0.33 eV is the correction for the cell's size, mostly for the ions' polarisation beyond it. The motion and its forces are only those within the cell. By the forces that set off that motion, the phonons' mean energy is 75 meV, and so the Huang–Rhys factor is 11. That makes the band 0.60 eV wide at half its height in the cold, and 0.63 eV at 300 K. The two states' parabolas cross 0.87 eV up, which is the classical barrier to capture without light. Any error in HSE06's gap passes into these energies.", "No functional gave this defect settled charges or levels, so there are none to compare.", "The remaining notes are on the crystal's structure and ground state.", "Another structure of this formula, one from the Materials Project in space group P4mm, lies 10 meV per atom below the crystal."]}, "run_times": {"this_property": ["Our DFT code, r²SCAN single point (10 atoms, 4×4×4 k-mesh): 6 s on 4 vCPUs (AMD EPYC).", "Our DFT code, HSE06 single point with band energies (10 atoms, 50 k-points, bands at 3 k-points): 34 s on 16 vCPUs (AMD EPYC).", "Our DFT code, r²SCAN single point with band energies (10 atoms, 5×5×5 k-mesh, bands at 4 k-points): 7 s on 4 vCPUs (AMD EPYC).", "Our DFT code, r²SCAN DFPT Γ-point phonons, permittivity and Born charges with their ground state (10 atoms, 4×4×4 k-mesh, further k-points of its own for the field's response): 17 s on 16 vCPUs (AMD EPYC).", "Our DFT code, r²SCAN DFPT Γ-point phonons with their ground state (10 atoms, 320 k-points): 36 s on 16 vCPUs (AMD EPYC).", "pydefect, finite-size charge corrections, 27 runs: 2 to 3 s each on 4 vCPUs, summing to 71 s.", "Its runs, timed or not, include those on the perfect crystal, and any on an element, but not those behind its hull of competing phases."]}}